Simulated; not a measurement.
{"formula": "ZnP2S6", "space_group": "C2/c", "property": "lattice thermal conductivity", "of": {"temperature_K": 600}, "method": {"name": "the phonons' Boltzmann equation with three-phonon, four-phonon and isotope scattering, and wave-like tunnelling between branches, on forces from r²SCAN", "program": "The DFT code, phono3py 4.13 and FourPhonon 1.3, with our own scripts for the force constants", "known_error": "In our test of r²SCAN near 300 K on 7 crystals with such strongly damped phonons, it was typically a factor of 1.4 from the measured value, and mostly too low."}, "notes": ["The crystal is taken as perfectly ordered, and any mixing of its elements on one kind of site, as in a solid solution, would usually lower the conductivity, and greatly if their masses differ widely.", "The conductivity is a mean over directions, for the perfect lattice as it is at 0 K, whether or not that survives to this temperature.", "The force constants were fitted to the forces in 78 randomly displaced supercells, with Born charges found by perturbation theory with r²SCAN.", "The strongest bonds set the cubic forces' share, which says little of a loosely held atom.", "The carriers' medians are weighted by the heat that each mode carries, and that of the free path needn't be the product of the other two. These medians follow whichever modes still carry the heat, so more scattering can raise them.", "Branches are counted from the lowest at each wavevector.", "The phonons' mesh has 450 wavevectors, and a listed mode's share of the heat is that of all its equivalent wavevectors together. The modes nearest Γ also stand for the longer waves that the mesh misses, so their shares, and those of the lowest frequencies, depend on the mesh. The four-phonon rates are sampled at random, so the lifetime and share of a mode that is scattered mostly that way can be far off.", "Tunnelling between branches is in the conductivity, and is left out of the shares of the heat and of the medians.", "An element's sites are numbered in the order in which the structure lists them.", "Wavevectors q are in the reciprocal axes of the conventional cell.", "The remaining notes are on the crystal's structure and ground state.", "The gap in r²SCAN is typically 20 to 30% too narrow, by our tests."], "caution": "Some of these results are doubtful; see the notes after them.", "structure": {"cell": {"a": 12.508, "b": 12.54, "c": 5.671, "beta": 116.63}, "sites": [["Zn", "4e", 0, 0.2132, 0.25], ["P", "8f", 0.219, 0.4152, 0.3005], ["S", "8f", 0.1067, 0.0864, 0.5923], ["S", "8f", 0.1299, 0.2854, 0.1034], ["S", "8f", 0.1515, 0.44, 0.5793]], "relaxed_in": "r²SCAN", "starting_structure": "a calculated one from the Alexandria database"}, "values": {"conductivity_W_per_m_K": 1.4, "conductivity_by_axis_W_per_m_K": {"a": 1.4, "b": 1.2, "c": 1.5}, "isotopically_pure_conductivity_W_per_m_K": 1.4, "conductivity_in_100_nm_grains_W_per_m_K": 1.1, "conductivity_by_axis_within_one_100_nm_grain_W_per_m_K": {"a": 1.1, "b": 0.95, "c": 1.2}, "frequency_below_which_heat_is_carried_in_100_nm_grains_cm-1": {"50%": 43, "90%": 203}, "percent_of_heat_by_the_lowest_three_branches_in_100_nm_grains": 74, "lattice_thermal_diffusivity_mm2_per_s": 0.76, "isochoric_heat_capacity_MJ_per_m3_K": 1.79, "heat_carriers": {"median_free_path_nm": 22, "median_speed_km_per_s": 2.6, "median_lifetime_ps": 8.2, "percent_of_heat_capacity_that_carries_half_the_heat": 0.48}, "frequency_below_which_heat_is_carried_cm-1": {"50%": 38, "90%": 132}, "percent_of_heat_by_frequency_cm-1": {"0 to 50": 69, "50 to 100": 16, "100 to 150": 5, "150 to 200": 1, "200 to 250": 1, "250 to 300": 0, "300 to 350": 0, "350 to 400": 0, "400 to 450": 3, "over 450": 4}, "percent_of_heat_by_branch": {"1": 34, "2": 24, "3": 23, "4": 2, "5": 1, "6": 1, "7 to 54": 16}, "modes_that_carry_the_most_heat": [{"branch": 3, "at": "q = (1/5, 0, 0)", "equivalent_wavevectors": 2, "frequency_cm-1": 30, "speed_km_per_s": 4.8, "lifetime_ps": 18, "percent_of_heat": 2.9}, {"branch": 1, "at": "q = (1/5, 0, −1/9)", "equivalent_wavevectors": 2, "frequency_cm-1": 19, "speed_km_per_s": 3.2, "lifetime_ps": 34, "percent_of_heat": 2.9}, {"branch": 1, "at": "q = (0, 0, 1/9)", "equivalent_wavevectors": 2, "frequency_cm-1": 21, "speed_km_per_s": 3.2, "lifetime_ps": 31, "percent_of_heat": 2.6}, {"branch": 3, "at": "q = (0, 1/5, 0)", "equivalent_wavevectors": 2, "frequency_cm-1": 21, "speed_km_per_s": 3.9, "lifetime_ps": 26, "percent_of_heat": 2.6}, {"branch": 3, "at": "q = (1/5, 0, −1/9)", "equivalent_wavevectors": 2, "frequency_cm-1": 29, "speed_km_per_s": 3.9, "lifetime_ps": 19, "percent_of_heat": 2.4}, {"branch": 3, "at": "q = (0, 0, 1/9)", "equivalent_wavevectors": 2, "frequency_cm-1": 30, "speed_km_per_s": 3.9, "lifetime_ps": 18, "percent_of_heat": 2.3}, {"branch": 1, "at": "q = (1/5, 1/5, 0)", "equivalent_wavevectors": 4, "frequency_cm-1": 19, "speed_km_per_s": 2.6, "lifetime_ps": 26, "percent_of_heat": 2.2}, {"branch": 3, "at": "q = (1/5, 1/5, 0)", "equivalent_wavevectors": 4, "frequency_cm-1": 39, "speed_km_per_s": 4.3, "lifetime_ps": 9.2, "percent_of_heat": 2.1}], "heat_capacity_weighted_anharmonic_linewidth_percent_of_frequency": 5.6, "that_linewidth_without_four_phonon_scattering_percent": 3.7, "cubic_forces_at_classical_thermal_displacements_percent_of_harmonic": 23, "four_phonon_percent_of_heat_carrying_phonons_scattering": 21, "tunnelling_percent_of_conductivity": 17}, "ground_state": {"method": "r²SCAN", "program": "dft", "energy_above_hull_meV_per_atom": 45, "magnetic_order": "none"}, "notes_on_the_results": {"notes": ["The conductivity would be 27% higher without four-phonon scattering, and unchanged in the relaxation-time approximation.", "Our own correction for the longest sound waves, which phono3py's mesh samples poorly, gives 14% of the conductivity.", "The grains' walls are taken to scatter every phonon. The conductivity in grains includes 0.23 W/(m K) of tunnelling, which was calculated again with the walls' scattering added to the modes' widths. The values by axis within one grain include tunnelling.", "Tunnelling isn't calculated again for the mean values without four-phonon scattering and with one isotope of each element, but is held at 0.23 W/(m K).", "By the fitted force constants, the lowest optical mode at Γ is 66 cm⁻¹, with 63% of its kinetic energy on Zn and 31% on S (17% on S1); and the lowest mode of the waves that double the cell, at q = (1/2, 1/2, 0), is 42 cm⁻¹, with 58% of its kinetic energy on S (23% on S3 and 23% on S2), 26% on Zn and 17% on P. A mode can be low because its atoms are heavy, so these shares needn't show which atom is held most loosely.", "At 600 K its phonons are strongly damped. Heat then also shifts their frequencies, which is left out, and can change the value by a third or more.", "A separate calculation of its harmonic spectrum, by frozen waves, found no imaginary mode at its own wavevectors."]}, "run_times": {"this_property": ["Drawing of randomly displaced supercells: 1 s on 4 vCPUs (AMD EPYC).", "r²SCAN single point, 82 runs: from 5 s (54 atoms, 4 k-points) to 17 s (90 atoms, 9 k-points) on 16 vCPUs, summing to 14 min.", "r²SCAN DFPT permittivity and Born charges with their ground state (18 atoms, 45 k-points, further k-points of its own for the field's response): 20 s on 16 vCPUs (AMD EPYC).", "phono3py and FourPhonon, phonon Boltzmann transport with three-phonon scattering and randomly sampled four-phonon processes, after a fit of force constants to given forces (18 atoms, 450 three-phonon q-points): 5.3 min on 16 vCPUs (AMD EPYC).", "Together these used 5.3 vCPU-hours."]}}